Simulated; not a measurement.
{"what": "The passage of one Ar atom from the gas through monolayer h-BN with a ten-atom hole (two fused rings) whose 8 rim atoms each carry one H.", "series": ["Gases through monolayer h-BN with a ten-atom hole (two fused rings) whose 8 rim atoms each carry one H (the gas changes)", "Ar through openings in monolayer h-BN (the opening changes)", "Ar through sheets with a ten-atom hole (two fused rings) whose 8 rim atoms each carry one H (the sheet changes)"], "method": "Plane-wave PAW DFT in VASP 6.6.1, with Gaussian smearing of 0.01 eV, and a correction of the energy for the cell's dipole. Structures, and every value that names no other method, are from r²SCAN+rVV10 on Γ alone, at its own lattice constant. Structures, paths and vibrations are on quicker settings (450 eV, coarser grids and softer datasets), and the values under energies are single points at 500 eV. At each minimum and top the next lower total moment was tried too. So was the next higher, if the free guest and the empty sheet have that much, if moments were opposed, or if the gap for turning a spin was under 1.2 eV. Where a low-lying state had two or more unpaired electrons on separate atoms, one start with those opposed was tried as well. The values of HSE06+D3(BJ), rev-vdW-DF2, RPBE+D3(0) are single points at those structures, from r²SCAN+rVV10's lowest spin state and any of another total within 0.4 eV, and not their own minima or saddles. D3 is added by the library dftd3, with no three-body term. The periodic cell is neutral, with one guest, and the sheet free-standing, with no substrate or field. Spin is collinear, with no spin–orbit coupling. Energies are static, with no zero-point or thermal terms, except where they say so.", "search": "The learned potential PET-MAD-S 1.6 proposed the structures. It relaxed the gas from 36 random places and turns within the sheet, each at a fixed height and within 3.3 Å of the defect's middle, and from ten above it. From 1 of the lowest of those in which the gas and the sheet stayed whole, it pulled the gas out to both sides, which gave 1 whole way through. r²SCAN+rVV10 followed the lowest from end to end, by our own optimiser: each image was relaxed across the path, with a spring to its proposed place, and the saddles of any highest humps were then converged with no spring. A saddle's order was tested only in the gas's own vibrations. Minima were relaxed in r²SCAN+rVV10 with every atom free and the cell fixed. No way was tried on which the gas comes out in pieces or changes atoms with the sheet, and reactions weren't searched for, so a lower route or minimum may exist.", "lab_check": "This kind missed four of its five marks against measurements, in r²SCAN+rVV10, one of them only for want of two rates. The barriers out of bilayer silica's cage for Ar, Kr and Xe are 1% under, 11% over and 22% over those that we infer from release temperatures on Ru (Zhong et al., Adv. Funct. Mater. 29, 1806583), so their rise from Ar to Xe is 57% too steep. Ten wells on graphene are 19% deeper in all than values scaled from graphite's, and neon's twice as deep. Three wells' heights are within 4%. Of twelve measured limits on rates through perfect sheets, ten are met, and for two we have no rate. We found no measured barrier for a known vacancy, boundary or hole, so those are unchecked.", "known_errors": "The search can miss a lower path or minimum. Eight random cases were searched again, harder and from another seed: seven gave the same within 2 meV, and one a top 16% higher. In cells 1.8 times as large, three cases on graphene and h-BN had tops and wells within 7%. The other functionals are at the main one's lattice constant, so part of their spread is strain. In graphene and h-BN, RPBE gains about 0.8 eV for each Å by which the sheet's bonds lengthen in all, which can be most of a low barrier, and rev-vdW-DF2 a third of that. On the chalcogenides that turns the relaxations' noise into up to 0.01 eV, or all of helium's well. ", "definitions": "Energies count from the free, relaxed gas and the empty sheet, unless they say otherwise. The path runs from above the sheet to below it. A height is that of the gas's centre of mass over the sheet's middle plane, as that lies about the opening. A well is a minimum in which the gas is whole, and none of its atoms lies within 1.2 times their covalent radii's sum of one of the sheet's. A minimum that fails that test counts as bonded, but for a noble gas's. The energy that is simply called the well's is that of the lowest before the path's first hump, or where the faces are alike or, as here, a flat sheet buckles by under 0.3 Å, of any deeper one after its last, whose mirror image would come first. One within the opening is any between the first and last humps, and can lie outside the sheet. The contacts are the shortest, and the tightest for the atoms' covalent radii, and needn't be whole shells. An element's widening is the mean move, away from the gas and within the sheet's plane, of its atom that is nearest to the gas and any up to 0.3 Å further.", "empty_sheet": {"cell": "B43N43H8", "lattice_constant_A": 2.498, "faces_are_alike": false, "widest_straight_channel_radius_to_the_nuclei_A": 2.17, "buckling_A": 0.24, "cell_moment_muB": 0, "gap_between_the_cells_levels_at_Γ_eV": {"r²SCAN+rVV10": 4.91, "HSE06+D3(BJ)": 5.62}, "about": "This is the lowest form that was found from starts near the plain cut. One whose atoms have hopped to other sites could be lower.", "largest_move_as_the_opening_relaxed_A": 0.45}, "free_gas": {"moment_muB": 0}, "energies": {"top_over_the_free_gas_eV": {"r²SCAN+rVV10": 0.238, "HSE06+D3(BJ)": 0.355, "rev-vdW-DF2": 0.175, "RPBE+D3(0)": 0.036}, "well_over_the_free_gas_eV": {"r²SCAN+rVV10": -0.107, "HSE06+D3(BJ)": -0.098, "rev-vdW-DF2": -0.093, "RPBE+D3(0)": -0.097}, "top_over_the_well_eV": {"r²SCAN+rVV10": 0.34, "HSE06+D3(BJ)": 0.45, "rev-vdW-DF2": 0.27, "RPBE+D3(0)": 0.13}}, "agreement": {"top_over_the_free_gas": "The 4 functionals span 0.32 eV (134% of r²SCAN+rVV10's value), and agree on the sign.", "well_over_the_free_gas": "The 4 functionals span 0.014 eV (13% of r²SCAN+rVV10's value), and agree on the sign.", "note": "At the top the sheet's bonds are 0.41 Å longer in all than when it is empty. By a fit across our cases, that alone lowers RPBE+D3(0)'s value by about 0.3 eV, as the sheet isn't at its own lattice constant, so the spread here isn't that of the fully relaxed methods."}, "the_gas's_vibrations_per_cm": {"about": "Harmonic, with the sheet held still, and negative where imaginary. Those under about 100 are within the noise.", "at_the_top": [109, 142], "along_the_path": 47}, "what_zero_point_energy_would_add_to_the_top_eV": 0.016, "rates": {"about": "Passages a second through one opening, from the gas at 1 bar, by harmonic transition-state theory with no tunnelling: the prefactor times exp(−top/kT). The prefactor has the ideal gas's free energy, and its vibrations and zero-point energy, free and at the top, with the sheet held still and soft or imaginary modes taken as at least 50 cm⁻¹. It counts one saddle, however many alike there are, and assumes that the opening is empty, so it's rough, by a factor of ten or more. A method whose rate would exceed that at which the gas arrives at the channel is left out.", "at_25_C": {"the_gas's_entropy_J_per_mol_K": 155, "log10_of_arrivals_per_s": 8.6, "log10_of_the_prefactor_per_s": 6.2, "log10_of_the_rate_per_s": {"r²SCAN+rVV10": 2.2, "HSE06+D3(BJ)": 0.2, "rev-vdW-DF2": 3.3, "RPBE+D3(0)": 5.6}, "spread_in_decades": 5.4}, "at_400_C": {"the_gas's_entropy_J_per_mol_K": 172, "log10_of_arrivals_per_s": 8.4, "log10_of_the_prefactor_per_s": 6.4, "log10_of_the_rate_per_s": {"r²SCAN+rVV10": 4.6, "HSE06+D3(BJ)": 3.7, "rev-vdW-DF2": 5.1, "RPBE+D3(0)": 6.1}, "spread_in_decades": 2.4}}, "well_before_the_top": {"height_A": 2.17, "from_the_axis_A": 0.45, "closest_contacts_A": ["Ar to H 3.06", "Ar to H 3.06", "Ar to H 3.23", "Ar to H 3.23", "Ar to N 3.63", "Ar to N 3.64"], "bader_charge_e": -0.01, "largest_move_of_a_sheet_atom_A": 0.19, "cell_moment_muB": 0, "gap_between_the_cells_levels_at_Γ_eV": {"r²SCAN+rVV10": 4.91, "HSE06+D3(BJ)": 5.63}}, "top_of_the_path": {"height_A": 0.12, "from_the_axis_A": 0.19, "closest_contacts_A": ["Ar to H 2.49", "Ar to H 2.49", "Ar to H 2.65", "Ar to H 2.65", "Ar to N 3.23", "Ar to N 3.23"], "bader_charge_e": -0.01, "widening_A": {"H": 0.12, "N": 0.07}, "largest_move_of_a_sheet_atom_A": 1.24, "cell_moment_muB": 0, "gap_between_the_cells_levels_at_Γ_eV": {"r²SCAN+rVV10": 4.91, "HSE06+D3(BJ)": 5.63}, "energy_of_deforming_the_sheet_alone_eV": 0.18}, "path": {"about": "In r²SCAN+rVV10 on the quicker settings, with the smearing's entropy. Here energies count from the first image, in which the gas is already near the sheet, at about -0.06 eV from the free gas. The images include the saddles that were climbed. The others are only roughly relaxed, on springs, and can lie a few per cent over those. Of two humps that mirror each other only one was climbed.", "images_height_A": [3.14, 2.63, 2.11, 1.61, 1.14, 0.68, 0.12, -0.24, -0.71, -1.18, -1.67, -2.15, -2.66, -3.17], "images_eV": [0.0, -0.03, -0.04, -0.01, 0.09, 0.2, 0.26, 0.23, 0.14, 0.04, -0.03, -0.04, -0.03, 0.0], "saddles": [{"height_A": 0.12, "eV": 0.26}]}, "structures": {"about": "Cartesian positions in Å, from r²SCAN+rVV10, of the guest and then of 30 of the sheet's atoms about its way.", "cell": [[14.99, 8.654, 0.0], [-14.99, 8.654, 0.0], [0.0, 0.0, 14.0]], "empty": ["B 3.13 -1.81 -0.07", "N 4.38 -2.53 -0.04", "N 3.16 -0.39 -0.11", "B 4.37 0.36 -0.10", "N -3.14 1.81 0.05", "B -1.90 2.53 0.03", "N -1.88 3.96 0.00", "B -0.63 4.69 -0.02", "N 0.62 4.03 -0.05", "B 3.15 2.55 -0.13", "N 4.37 1.81 -0.11", "B 1.87 4.70 -0.06", "N 3.13 3.97 -0.09", "N -1.87 -4.70 0.07", "B -0.63 -4.00 0.05", "N 0.62 -4.69 0.02", "B 1.87 -3.96 -0.01", "N 1.91 -2.54 -0.06", "B -4.38 -1.80 0.08", "N -3.18 -2.55 0.11", "N -4.37 -0.35 0.08", "B -3.14 0.38 0.07", "H -0.63 -2.80 0.07", "H -2.31 -2.05 0.13", "H -2.08 -0.18 0.08", "H -0.88 1.89 0.03", "H 0.62 3.02 -0.07", "H 2.11 1.95 -0.18", "H 2.29 0.12 -0.13", "H 1.04 -2.04 -0.07"], "well_before_the_top": ["Ar 0.39 -0.23 2.12", "B 3.13 -1.81 -0.20", "N 4.38 -2.53 -0.13", "N 3.16 -0.39 -0.22", "B 4.37 0.36 -0.13", "N -3.14 1.81 0.06", "B -1.90 2.53 0.05", "N -1.88 3.96 0.07", "B -0.63 4.69 0.07", "N 0.62 4.03 0.08", "B 3.15 2.54 -0.04", "N 4.37 1.81 -0.07", "B 1.87 4.70 0.05", "N 3.13 3.97 0.02", "N -1.87 -4.69 0.01", "B -0.63 -4.00 -0.05", "N 0.62 -4.69 -0.08", "B 1.87 -3.96 -0.14", "N 1.92 -2.55 -0.23", "B -4.38 -1.80 0.07", "N -3.17 -2.55 0.08", "N -4.37 -0.35 0.07", "B -3.14 0.38 0.05", "H -0.63 -2.80 -0.07", "H -2.30 -2.05 0.08", "H -2.08 -0.18 0.04", "H -0.89 1.89 0.04", "H 0.62 3.02 0.08", "H 2.11 1.95 -0.06", "H 2.29 0.12 -0.25", "H 1.05 -2.04 -0.26"], "top_of_the_path": ["Ar 0.16 -0.09 0.14", "B 3.17 -1.83 -0.75", "N 4.41 -2.54 -0.50", "N 3.23 -0.40 -0.85", "B 4.40 0.36 -0.56", "N -3.19 1.84 0.77", "B -1.96 2.58 0.88", "N -1.90 3.98 0.55", "B -0.63 4.69 0.39", "N 0.62 4.01 0.32", "B 3.15 2.54 -0.29", "N 4.38 1.81 -0.40", "B 1.87 4.67 0.11", "N 3.12 3.95 -0.07", "N -1.86 -4.68 -0.06", "B -0.62 -4.00 -0.29", "N 0.62 -4.70 -0.40", "B 1.89 -3.99 -0.56", "N 1.96 -2.59 -0.85", "B -4.38 -1.80 0.39", "N -3.17 -2.54 0.32", "N -4.39 -0.34 0.55", "B -3.22 0.40 0.88", "H -0.63 -2.80 -0.39", "H -2.29 -2.04 0.38", "H -2.24 -0.16 1.26", "H -0.98 2.02 1.26", "H 0.62 3.01 0.38", "H 2.11 1.95 -0.39", "H 2.37 0.10 -1.00", "H 1.10 -2.10 -1.00"]}, "run_times": ["r²SCAN+rVV10 relaxations of the perfect sheet's unit in VASP, at eight lattice constants (2 atoms): 412 s on 8 vCPUs (AMD EPYC).", "starting structures, relaxed by the learned potential PET-MAD-S 1.6, 2 runs (94 atoms): 77 to 302 s each on 4 vCPUs (AMD EPYC, Intel Xeon).", "r²SCAN+rVV10 relaxation in VASP, with any trials of other spin states, 9 runs (94 to 95 atoms): 382 to 3,980 s each on 16 vCPUs (AMD EPYC, Intel Xeon).", "a search for resting places and paths, by the learned potential PET-MAD-S 1.6 (95 atoms): 254 s on 8 vCPUs (AMD EPYC).", "r²SCAN+rVV10 relaxation of one image across its path, in VASP, 14 runs (95 atoms): 293 to 500 s each on 16 vCPUs (AMD EPYC, Intel Xeon).", "r²SCAN+rVV10 search for a saddle in VASP, with the guest's vibrations and any trials of other spin states there (95 atoms): 1,540 s on 16 vCPUs (AMD EPYC).", "single points in VASP, with any trials of other spin states, by r²SCAN+rVV10, rev-vdW-DF2, RPBE+D3(0), 3 runs (94 to 95 atoms): 954 to 1,288 s each on 16 vCPUs (AMD EPYC).", "single points in VASP, with any trials of other spin states, by r²SCAN+rVV10, HSE06+D3(BJ), 3 runs (94 to 95 atoms): 549 to 1,484 s each on 32 vCPUs (AMD EPYC, Intel Xeon).", "single points in VASP, with any trials of other spin states, by r²SCAN+rVV10 (94 atoms): 276 s on 16 vCPUs (Intel Xeon).", "single points in VASP, with any trials of other spin states, by r²SCAN+rVV10, rev-vdW-DF2, RPBE+D3(0) (1 atoms): 158 s on 8 vCPUs (AMD EPYC).", "single points in VASP, with any trials of other spin states, by r²SCAN+rVV10, HSE06+D3(BJ) (1 atoms): 152 s on 8 vCPUs (AMD EPYC).", "single points in VASP, with any trials of other spin states, by r²SCAN+rVV10 (1 atoms): 88 s on 8 vCPUs (AMD EPYC)."]}